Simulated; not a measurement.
{"material": "I4/mmm Pa(110) on C2 Ni₅Ge₃(001)", "family": "joints between two conductors", "design": {"substrate": "Ni5Ge3", "film": "Pa", "fit": 1}, "method": "One abrupt interface between two stoichiometric slabs in vacuum, at 0 K, with the film strained to the substrate. Indices are on the axes of each space group's standard setting. Each crystal was relaxed beforehand in r²SCAN+rVV10 in VASP. The learned potential PET-MAD ranked its faces and endings, and with D3 chose the arrangement, and but for magnetic metals and some other magnets set the film's thinning and inner displacements and each slab's far face, which DFT holds as they are. r²SCAN+rVV10 in our DFT code (PAW, 480 eV, dipole correction) relaxed up to 6 Å on each side of the interface, and the same atoms of each slab alone, for up to three pairs of endings. The values are those of the pair with the highest work of separation less the cost of its two cuts, which is the potential's less what the bare slabs gain in DFT.", "check_against_measurements": {"summary": "The works were compared with published values for 30 pairs. The 6 pairs of solid elements, whose values rest on estimated surface energies, were 0.27 J/m² off (root mean square), but the 24 of a metal on a carbide, nitride or boride, mostly measured as liquid drops and then raised by 28% (the median by which the solid metals' calculated surface energies exceed their liquids' measured surface tensions), were 1.3 J/m² too high on average, and their differences hardly beat predicting none (1.15 against 1.26 J/m²). The work functions of 41 faces, nearly all of elements, were 0.31 eV off, and 0.11 eV too low on average. Works between other compounds, and the distance, are unchecked. About a fifth of the library was added after this comparison: most of its magnets, ordered alloys and semimetals, every crystal of over 24 atoms, and those with Pr, Nd or a noble gas.", "properties": {"work of separation": {"bar": "missed, with an error in a change of 1.18 J/m², against a bar of 0.45 and 1.44 for predicting no change", "least_change_taken_as_resolved": "1.45 J/m²"}, "contact potential": {"bar": "missed, with an error in a change of 0.41 eV, against a bar of 0.30 and 0.82 for predicting no change", "least_change_taken_as_resolved": "0.45 eV"}}}, "warnings": ["Nothing tests how far the two crystals would react in time, or whether this interface could be grown. Other faces, endings or oxygen contents can give very different values."], "substrate": {"formula": "Ni5Ge3", "space_group": "C2", "lattice_lengths_A": [10.693, 6.659, 6.286], "face": "(001)", "cells_in_the_ending": 1, "outer_planes_before_relaxing": "Ni, NiGe at 0.4 Å, NiGe at 0.9 Å, Ni at 1.2 Å", "on_the_relaxed_bare_face": "each element's outermost atom lies at a depth of 0.0 Å for Ni and 0.3 Å for Ge", "bare_work_function_eV": 4.74}, "film": {"formula": "Pa", "space_group": "I4/mmm", "lattice_lengths_A": [3.911, 3.911, 3.18], "face": "(110)", "cells_in_the_ending": 1, "outer_planes_before_relaxing": "Pa, Pa at 2.8 Å", "note": "The lattice lengths are the unstrained crystal's, and the bare levels the strained film's.", "bare_work_function_eV": 3.53}, "fit": "4 cells of Pa(110) on 1 of Ni₅Ge₃(001), with [001] along [1-10], in 35.6 Å² and 68 atoms; the film is strained by +4.4% and −3.0% in the plane and −0.2% along its normal", "values": {"work_of_separation_J_per_m2": 3.78, "shortest_distance_across_A": 2.59, "contact_potential_eV": -1.21}, "standard_errors": {"work_of_separation_J_per_m2": 0.02, "shortest_distance_across_A": 0.01}, "definitions": {"work_of_separation_J_per_m2": "The energy to part the interface into two relaxed slabs, with the film still strained.", "shortest_distance_across_A": "The shortest distance between an atom of the substrate and one of the film.", "contact_potential_eV": "The film's work function less the substrate's, on the bare faces that join.", "standard_errors": "Rough allowances for tied endings, a field in a slab, charge in r²SCAN's bands or a semimetal's gap on the k-mesh. They aren't statistical, and leave out the method's own error."}, "search": ["the learned potential PET-MAD, with D3's dispersion, relaxed 48 placings of 3 pairs of endings, and has a work of separation of 4.47 J/m² for this one", "Ni₅Ge₃ ends, before relaxing and in one cell of its face, in Ni, NiGe at 0.4 Å, NiGe at 0.9 Å, Ni at 1.2 Å"], "other_endings": ["in the same DFT with Ni₅Ge₃ ending in Ni, NiGe at 0.4 Å, NiGe at 0.9 Å, Ni at 1.3 Å, which ranks 0.03 J/m² behind: contact potential −1.20 eV and work of separation 3.74 J/m², with a bare work function of 4.73 eV for Ni₅Ge₃ and Pa–Ni nearest across (its joined cell's furthest atom, of Pa, moved 1.03 Å)", "in the same DFT with Ni₅Ge₃ ending in Ge, Ni at 0.5 Å, NiGe at 1.0 Å, NiGe at 1.5 Å, which ranks 0.41 J/m² behind: contact potential −1.35 eV and work of separation 3.35 J/m², with a bare work function of 4.88 eV for Ni₅Ge₃ and Pa–Ni nearest across (its joined cell's furthest atom, of Pa, moved 0.99 Å; less sure, for a slab that may have changed form and an unsettled relaxation)", "another pair of endings ties with the first, in this ranking or in the potential's alone, so its values could have come first"], "bonding": "shortest distance across 2.59 Å (Pa–Ni, the film's atom first); contacts within 1.17 times their covalent radii and 0.7 Å of both atoms' shortest: Pa–Ni 30.9 per nm² at 2.59–3.29 Å, Pa–Ge 16.9 per nm² at 2.97–3.27 Å", "structure": {"cell_A": [[6.298, 0.0, 0.0], [2.779, 5.652, 0.0], [0.0, 0.0, 43.2]], "symbols": "Ge Ni Ni Ge Ni Ge Ni Ni Ge Ni Ni Ge Ni Ge Ni Ni Ge Ni Ni Ge Ni Ge Ni Ni Ge Ni Ni Ge Ni Ge Ni Ni Ge Ni Ni Ge Ni Ge Ni Ni Ge Ni Ni Ge Ni Ge Ni Ni Pa Pa Pa Pa Pa Pa Pa Pa Pa Pa Pa Pa Pa Pa Pa Pa Pa Pa Pa Pa", "substrate_atoms": 48, "positions_from_the_learned_potential_A": [[1.44, 2.32, 7.51], [5.79, 3.62, 8.01], [5.91, 1.01, 8.43], [3.85, 4.85, 8.41], [3.69, 2.47, 8.53], [3.76, 0.11, 8.49], [8.03, 4.06, 9.08], [1.89, 1.21, 9.62], [6.07, 2.64, 10.07], [2.96, 5.44, 10.69], [4.25, 1.08, 10.7], [2.94, 3.07, 10.97], [7.18, 4.3, 11.47], [5.09, 5.54, 11.61], [1.01, 1.83, 11.9], [5.03, 3.15, 12.15], [5.41, 0.48, 12.72], [3.18, 1.96, 13.28], [6.1, 5.0, 13.59], [7.42, 3.1, 13.81], [1.21, 0.66, 14.08], [4.07, 3.89, 14.34], [5.39, 1.98, 14.51], [8.3, 5.03, 14.87], [3.3, 0.82, 15.41], [6.39, 3.85, 15.96], [4.11, 5.11, 16.32], [6.5, 1.48, 16.49], [4.36, 2.62, 16.75], [2.21, 3.77, 17.02], [4.6, 0.15, 17.24], [2.33, 1.43, 17.55], [5.43, 4.48, 18.14], [0.46, 0.28, 18.7], [3.41, 3.32, 18.93], [4.6, 1.32, 19.21], [7.54, 4.54, 19.35], [1.42, 2.17, 19.8], [2.7, 0.12, 20.16], [5.59, 3.19, 20.18], [3.18, 4.76, 20.79], [3.5, 2.31, 21.22], [7.46, 3.69, 21.76], [3.74, 0.19, 22.36], [1.46, 1.15, 22.08], [5.67, 2.11, 22.36], [4.77, 4.3, 22.43], [8.8, 5.34, 23.02], [3.18, 2.56, 35.69], [4.5, 2.55, 33.05], [3.23, 2.57, 30.35], [4.59, 2.58, 27.33], [1.93, 0.57, 24.89], [4.57, 5.39, 35.69], [5.89, 5.38, 33.05], [4.62, 5.39, 30.35], [5.89, 5.37, 27.84], [3.13, 3.02, 23.99], [6.33, 2.56, 35.69], [1.35, 2.55, 33.05], [6.38, 2.57, 30.35], [1.26, 2.36, 27.68], [5.22, 0.82, 25.22], [7.72, 5.39, 35.69], [2.74, 5.38, 33.05], [7.77, 5.39, 30.35], [2.68, 4.99, 27.4], [6.61, 3.74, 24.69]], "relaxed_positions_A": [[1.44, 2.32, 7.51], [5.79, 3.62, 8.01], [5.91, 1.01, 8.43], [3.85, 4.85, 8.41], [3.69, 2.47, 8.53], [3.76, 0.11, 8.49], [8.03, 4.06, 9.08], [1.89, 1.21, 9.62], [6.07, 2.64, 10.07], [2.96, 5.44, 10.69], [4.25, 1.08, 10.7], [2.94, 3.07, 10.97], [7.18, 4.3, 11.47], [5.09, 5.54, 11.61], [1.01, 1.83, 11.9], [5.03, 3.15, 12.15], [5.41, 0.48, 12.72], [3.18, 1.96, 13.28], [6.1, 5.0, 13.59], [7.42, 3.1, 13.81], [1.21, 0.66, 14.08], [4.07, 3.89, 14.34], [5.39, 1.98, 14.51], [8.3, 5.03, 14.87], [3.3, 0.82, 15.41], [6.39, 3.85, 15.96], [4.11, 5.11, 16.32], [6.5, 1.48, 16.49], [4.36, 2.62, 16.75], [2.21, 3.77, 17.02], [4.6, 0.15, 17.24], [2.33, 1.43, 17.55], [5.43, 4.5, 18.15], [0.46, 0.29, 18.7], [3.39, 3.29, 18.92], [4.59, 1.3, 19.25], [7.53, 4.55, 19.38], [1.43, 2.16, 19.83], [2.66, 0.15, 20.21], [5.6, 3.2, 20.16], [3.25, 4.74, 20.74], [3.52, 2.32, 21.28], [7.47, 3.63, 21.78], [3.82, 0.17, 22.42], [1.59, 1.23, 22.38], [5.69, 2.08, 22.36], [4.85, 4.3, 22.38], [8.9, 5.25, 22.92], [2.9, 2.9, 35.5], [4.22, 2.89, 32.87], [2.95, 2.9, 30.17], [4.27, 2.4, 27.32], [1.99, 0.44, 24.87], [4.29, 5.72, 35.5], [5.61, 5.72, 32.87], [4.34, 5.73, 30.17], [5.66, 5.1, 27.48], [3.38, 3.07, 24.16], [6.05, 2.9, 35.5], [1.07, 2.89, 32.87], [6.1, 2.9, 30.17], [1.14, 2.33, 27.42], [5.25, 0.69, 25.1], [7.44, 5.72, 35.5], [2.46, 5.72, 32.87], [7.49, 5.73, 30.17], [2.53, 5.1, 27.48], [6.72, 3.52, 24.74]], "largest_force_eV_per_A": 0.055}, "run_times": ["structure search with the learned potential PET-MAD and D3 (68 atoms): 252 s on 16 vCPUs (AMD EPYC).", "r²SCAN+rVV10 relaxation of a slab in our DFT code, 11 runs (20 to 68 atoms): 259 to 4,408 s each on 16 vCPUs (AMD EPYC, Intel Xeon).", "r²SCAN+rVV10 single point of a slab in our DFT code, 4 runs (20 to 68 atoms): 90 to 1,840 s each on 16 vCPUs (AMD EPYC).", "r²SCAN+rVV10 relaxation of a slab in our DFT code, 3 runs (48 atoms): 116 to 129 s each on 16 vCPUs (AMD EPYC, Intel Xeon).", "r²SCAN+rVV10 single point of a slab in our DFT code, 3 runs (48 atoms): 61 to 138 s each on 16 vCPUs (AMD EPYC)."]}